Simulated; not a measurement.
{"formula": "Cs2AlF5", "space_group": "Pmn2_1", "property": "relaxed structure and formation energy", "method": {"name": "r²SCAN", "program": "dft", "known_error": "On oxides and halides in our tests, it missed measured formation enthalpies by 0.07 eV per atom and volumes by 1% on average. Its competing phases and elements may have used any of our builds. Put on one zero, their energies agreed within 0.13 meV per atom in nine of ten, but about one magnetic run in fifty ended in another state."}, "notes": ["The hull is built from a list of measured and predicted phases of these elements, in the same method. Most of those were relaxed by a learned potential and then loosely by DFT, which in a few left the potential's cell as it was.", "A label such as Cs1 counts that element's sites, in the structure's order.", "The formation energy is relative to bcc Cs, fcc Al and F₂ molecules.", "The gap of a halide in r²SCAN is typically 25 to 35% too narrow, by our tests."], "values": {"formation_energy_eV_per_atom": -3.509, "energy_above_hull_meV_per_atom": 0, "cohesive_energy_eV_per_atom": 4.68, "band_gap_eV": 6.88, "gap_is_direct": false, "least_direct_gap_eV": 6.92, "density_g_per_cm3": 4.19, "volume_Å3_per_atom": 19.21, "magnetic_order": "none", "dimensions_of_bonding": 3, "is_polar": true, "nearest_neighbours_Å": {"Al–F": 1.74, "Cs–F": 2.8}, "neighbours": {"Cs1": "12 F at 2.99 to 3.36 Å", "Cs2": "11 F at 3.04 to 3.61 Å [1 more F at 4.09 Å]", "Cs3": "10 F at 2.99 to 3.28 Å", "Cs4": "10 F at 2.80 to 3.54 Å [2 more F at 3.84 Å]", "Cs5": "8 F at 2.88 to 3.39 Å", "Cs6": "12 F at 2.87 to 3.42 Å [distorted CsF₁₂ anticuboctahedron]", "Al1, Al2 and Al3": "6 F at 1.74 to 1.93 Å [AlF₆ octahedron, uneven bonds, angles 76 to 99°]", "F1, F3, F7 and F10": "1 Al at 1.74 to 1.82 Å and 4 Cs at 2.80 to 3.48 Å", "F2, F4 and F9": "1 Al at 1.74 to 1.83 Å and 5 Cs at 2.99 to 3.54 Å", "F5": "2 Al at 1.92 Å (89° apart) and 3 Cs (2 at 3.21 and 1 at 3.23 Å)", "F6": "2 Al at 1.92 and 1.93 Å (89° apart) and 4 Cs at 3.28 to 3.61 Å", "F8": "1 Al at 1.82 Å and 4 Cs at 2.90 to 3.09 Å"}, "shortest_distances_of_other_pairs_Å": {"Al–Al": 2.7, "Cs–Al": 3.7, "Cs–Cs": 3.91}, "lowest_mixture_of_other_formulas": [{"formula": "Cs3Al2F9", "space_group": "P6_3/mmc", "share_of_atoms": 0.583, "formation_energy_eV_per_atom": -3.572}, {"formula": "Cs3AlF6", "space_group": "I4/m", "share_of_atoms": 0.417, "formation_energy_eV_per_atom": -3.418, "structure_is_by_analogy": true}], "energy_above_that_mixture_meV_per_atom": -1}, "measured": ["The calculation began from the structure of COD 3000041 (doi:10.1017/S0885715614001444).", "Measured: volume 19.29 Å³/atom (295 K, diffraction)."], "structure": {"cell": {"a": 6.323, "b": 12.727, "c": 11.46}, "sites": [["Cs", "2a", 0, 0.0096, 0], ["Cs", "2a", 0, 0.2343, 0.3303], ["Cs", "2a", 0, 0.3537, 0.9554], ["Cs", "2a", 0, 0.5618, 0.682], ["Cs", "2a", 0, 0.6644, 0.0372], ["Cs", "2a", 0, 0.819, 0.3317], ["Al", "2a", 0, 0.0899, 0.6649], ["Al", "2a", 0, 0.5281, 0.3241], ["Al", "2a", 0, 0.8775, 0.6716], ["F", "2a", 0, 0.1574, 0.7973], ["F", "2a", 0, 0.4408, 0.1973], ["F", "2a", 0, 0.6184, 0.4459], ["F", "2a", 0, 0.8122, 0.8059], ["F", "2a", 0, 0.9809, 0.5493], ["F", "4b", 0.1867, 0.9849, 0.7282], ["F", "4b", 0.209, 0.1539, 0.5965], ["F", "4b", 0.2031, 0.6089, 0.2559], ["F", "4b", 0.2101, 0.8105, 0.607], ["F", "4b", 0.2032, 0.4479, 0.3924]], "relaxed_in": "r²SCAN", "before_relaxation": {"source": "a measured one from the Crystallography Open Database", "space_group": "Pmn2_1", "cell": {"a": 6.362, "b": 12.752, "c": 11.41}, "sites": [["Cs", "2a", 0, 0.0118, 0], ["Cs", "2a", 0, 0.227, 0.3311], ["Cs", "2a", 0, 0.3522, 0.9547], ["Cs", "2a", 0, 0.5625, 0.6801], ["Cs", "2a", 0, 0.6615, 0.0318], ["Cs", "2a", 0, 0.8186, 0.333], ["Al", "2a", 0, 0.0923, 0.6596], ["Al", "2a", 0, 0.5241, 0.328], ["Al", "2a", 0, 0.8906, 0.6567], ["F", "2a", 0, 0.1707, 0.7848], ["F", "2a", 0, 0.4256, 0.2161], ["F", "2a", 0, 0.622, 0.4398], ["F", "2a", 0, 0.8172, 0.7848], ["F", "2a", 0, 0.9915, 0.5357], ["F", "4b", 0.1833, 0.9917, 0.7245], ["F", "4b", 0.2007, 0.1651, 0.5998], ["F", "4b", 0.208, 0.5988, 0.2589], ["F", "4b", 0.2075, 0.8204, 0.5998], ["F", "4b", 0.212, 0.4537, 0.3935]]}}, "notes_on_the_results": {"notes": ["DFT reaches this structure both by itself and after a learned potential has taken the relaxation's first steps. No distortion of lower symmetry was looked for, except any that an order of spins or orbitals brings, so the crystal may be unstable against one.", "Through their 6 F, Al1 and Al3 each share a face with 1 Al. Through its 6 F, Al2 shares no corner. That count leaves out Cs.", "Another structure of this formula, one built by analogy with a form of K₂AlF₅, in space group P4/mmm, lies 1 meV per atom below the crystal, which counts as a tie, and its volume is about 9% larger.", "The relaxed crystal is itself among the listed phases, and the Materials Project or the COD lists a sample in its space group.", "No moments survive from a start with parallel spins.", "The band gap is indirect, from a point near k = (0.4, 0.5, 0) to Γ. The least direct gap lies at Γ. Here k is in the reciprocal axes of the conventional cell."]}, "run_times": {"relaxation_and_ground_state": ["The learned potential PET-MAD, first guess at the structure, which DFT may not use (48 atoms): 16 s on 4 vCPUs (AMD EPYC).", "r²SCAN single point, 3 runs (48 atoms): from 24 s (12 k-points, spin-polarised) to 33 s (54 k-points) on 16 vCPUs (AMD EPYC), summing to 83 s.", "r²SCAN relaxation, 2 runs (48 atoms, 12 k-points, 6 steps): 21 to 24 s each on 16 vCPUs (AMD EPYC).", "r²SCAN single point with band energies, 2 runs (48 atoms, 12 k-points): 23 s (bands at 11 k-points) and 47 s (bands at 40 k-points) on 16 vCPUs (AMD EPYC).", "Together these used 54 vCPU-minutes."]}}